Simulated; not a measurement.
{"formula": "LaCu3Si", "space_group": "I4mm", "property": "relaxed structure and formation energy", "method": {"name": "r²SCAN", "program": "dft", "known_error": "On alloys and other crystals with few anions or none in our tests, it missed measured formation enthalpies by 0.05 eV per atom and volumes by 1.5% on average. Its competing phases and elements may have used any of our builds. Put on one zero, their energies agreed within 0.13 meV per atom in nine of ten, but about one magnetic run in fifty ended in another state."}, "notes": ["A learned potential took the relaxation's first steps, and DFT finished it. No distortion of lower symmetry was looked for, except any that an order of spins or orbitals brings, so the crystal may be unstable against one.", "The hull is built from a list of measured and predicted phases of these elements, in the same method. Most of those were relaxed by a learned potential and then loosely by DFT, which in a few left the potential's cell as it was.", "In our tests the cohesive energies of 22 transition metals missed by 0.4 eV per atom on average, and a compound carries its elements' errors in proportion.", "The states at the Fermi level are averaged over about 0.1 eV.", "A label such as Cu1 counts that element's sites, in the structure's order.", "The formation energy is relative to double hcp La, fcc Cu and diamond Si."], "structure": {"cell": {"a": 4.246, "c": 9.482}, "sites": [["La", "2a", 0, 0, 0], ["Cu", "2a", 0, 0, 0.382], ["Cu", "4b", 0, 0.5, 0.2435], ["Si", "2a", 0, 0, 0.6308]], "relaxed_in": "r²SCAN", "before_relaxation": {"source": "a calculated one from the Alexandria database", "space_group": "Fmm2", "cell": {"a": 5.985, "b": 6.134, "c": 9.489}, "sites": [["La", "4a", 0, 0, 0], ["Cu", "4a", 0, 0, 0.382], ["Cu", "8b", 0.25, 0.25, 0.2416], ["Si", "4a", 0, 0, 0.6298]]}}, "values": {"formation_energy_eV_per_atom": -0.353, "energy_above_hull_meV_per_atom": 55, "cohesive_energy_eV_per_atom": 4.41, "band_gap_eV": 0.0, "states_at_fermi_level_per_eV_per_atom": 0.6, "unenhanced_sommerfeld_coefficient_mJ_per_K2_per_mol_of_atoms": 1.42, "density_g_per_cm3": 6.95, "volume_Å3_per_atom": 17.09, "magnetic_order": "none", "dimensions_of_bonding": 3, "is_polar": true, "nearest_neighbours_Å": {"Cu–Si": 2.36, "La–Cu": 3.14}, "neighbours": {"La": "12 Cu (4 at 3.14, 4 at 3.20 and 4 at 3.23 Å) and 4 Si at 3.25 Å [1 more Si at 3.50 Å]", "Cu1": "1 Si at 2.36 Å, 4 Cu at 2.50 Å and 4 La at 3.20 Å", "Cu2": "2 Si at 2.38 Å, 2 Cu at 2.50 Å and 4 La (2 at 3.14 and 2 at 3.23 Å) [4 more Cu at 3.00 Å]", "Si": "5 Cu (1 at 2.36 and 4 at 2.38 Å) and 4 La at 3.25 Å [1 more La at 3.50 Å]"}, "lowest_mixture_of_other_formulas": [{"formula": "LaCu13", "space_group": "Fm-3c", "share_of_atoms": 0.431, "formation_energy_eV_per_atom": -0.077, "structure_is_from": "the Materials Project"}, {"formula": "La3Cu4Si4", "space_group": "Immm", "share_of_atoms": 0.339, "formation_energy_eV_per_atom": -0.652, "structure_is_from": "Alexandria"}, {"formula": "LaCuSi", "space_group": "P6_3/mmc", "share_of_atoms": 0.231, "formation_energy_eV_per_atom": -0.669, "structure_is_from": "the Materials Project"}], "energy_above_that_mixture_meV_per_atom": 55}, "notes_on_the_results": {"notes": ["The crystal's relaxation began in space group Fmm2 with 5 atoms in the primitive cell, and ended within 0.03 Å of the higher symmetry of space group I4mm.", "Another structure of this formula, one from Alexandria in space group Fmm2, is level with the crystal, and has nearly the same volume.", "No lower state came from starting with parallel or opposed spins."]}, "run_times": {"relaxation_and_ground_state": ["The learned potential PET-MAD, first guess at the structure, which DFT may not use (5 atoms): 12 s on 4 vCPUs (AMD EPYC).", "r²SCAN single point, 9 runs: from 7 s (5 atoms, 128 k-points, spin-polarised) to 26 s (10 atoms, 200 k-points, spin-polarised, light settings) on 4 vCPUs (AMD EPYC), summing to 2.3 min.", "r²SCAN single point (10 atoms, 240 k-points, spin-polarised, light settings): 21 s on 16 vCPUs (AMD EPYC).", "r²SCAN relaxation (5 atoms, 480 k-points, 10 steps): 51 s on 4 vCPUs (AMD EPYC).", "r²SCAN relaxation (5 atoms, 1,152 k-points, 5 steps): 15 s on 16 vCPUs (AMD EPYC).", "r²SCAN single point with band energies (5 atoms, 600 k-points, bands at 416 k-points): 30 s on 4 vCPUs (AMD EPYC).", "Together these used 25 vCPU-minutes."]}}